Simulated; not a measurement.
{"material": "amorphous Si₉₄B₆ oxynitride with 82% N", "family": "silicate glasses and oxynitrides", "design": {"base": "Si", "second": "B", "second_percent": 6, "third": null, "third_percent": 0, "fourth": null, "fourth_percent": 0, "nitrogen": 82}, "nominal_atomic_percent": {"B": 2.5, "N": 47.79, "O": 10.49, "Si": 39.21}, "method": "One cell of this glass, which learned potentials quenched from the melt and DFT then relaxed. One cell's values scatter about the glass's. Springs kept the hot anions from pairing. So fast a quench leaves more disorder than a real glass has, and the composition may really crystallise or unmix. VASP then calculated the cells in r²SCAN+rVV10 at one k-point, without spin. A cell counts as relaxed if no force is over 0.15 eV/Å. A learned potential proposes how the ions follow a strain or a field, and directions in which it slides are pinned. That can leave one cell's modulus a fifth too high. The moduli are Voigt's averages, an upper bound. Neighbours are counted within 1.32 times the cation's usual distance to its three nearest anions, and their means are over the cations. The mean bond length averages each kind of bond's median. The formation energy is from the elements' crystals and molecules, whose runs had their own cutoff and k-meshes, with no correction. The electrons' responses are plain r²SCAN's. The spectrum is of independent electrons on a finer mesh, with the empty bands raised by HSE06's shift. Tauc's line is fitted where α is 30,000 to 200,000 per cm, and no gap is given where it ends well below the cells' lowest transitions. The index is at 633 nm, from ε∞ in a finite field, with that spectrum's dispersion.", "check_against_measurements": {"summary": "Against measurements on dense films and bulk glasses of oxides and oxynitrides, this method's mean error, and its root-mean-square error in a change, were: density 1% low and 5% (45 cases); Young's modulus 18% low and 21% (29 cases); index 1% high and 3% (34 cases); dielectric constant κ 3% low and 37% (76 cases); Tauc gap 13% low and 23% (31 cases, and 1 with no value). Over amorphous materials of all sorts, they were 1% high and 2% for 50 bond lengths, and 1% high and 13% for 53 coordination numbers. No formation energy or thermal conductivity was compared.", "properties": {"density": {"bar": "met", "least_change_taken_as_resolved": "12%"}, "Young's modulus": {"bar": "missed, with an error in a change of 21% (23% among films), against a bar of 11% and 64% for predicting no change", "least_change_taken_as_resolved": "26%"}, "refractive index": {"bar": "missed, with an error in a change of 4.1% among films, against a bar of 3.5% and 19% for predicting no change", "least_change_taken_as_resolved": "7%"}, "dielectric constant κ": {"bar": "missed, with an error in a change of 37% (45% among films), against a bar of 15% and 90% for predicting no change", "least_change_taken_as_resolved": "45%"}, "Tauc gap": {"bar": "missed, with an error in a change of 23%, against a bar of 9% and 39% for predicting no change", "least_change_taken_as_resolved": "26%"}, "mean bond length": {"bar": "missed, with an error in a change of 2.7% among films, against a bar of 2% and 22% for predicting no change", "least_change_taken_as_resolved": "4%"}, "mean coordination number": {"bar": "missed, with an error in a change of 13% (15% among films), against a bar of 10% and 69% for predicting no change", "least_change_taken_as_resolved": "17%"}}}, "atoms_in_the_cell": {"B": 2, "N": 48, "O": 11, "Si": 40}, "density_g_per_cm3": 2.992, "youngs_modulus_gpa": 236.929, "mean_coordination": 4.024, "mean_bond_length_angstrom": 1.722, "formation_energy_ev_per_atom": -1.337, "bulk_modulus_gpa": 160.181, "shear_modulus_gpa": 94.509, "failures": [], "structure_from_the_learned_potential": {"cubic_cell_side_angstrom": 10.35, "positions_angstrom": {"B": [[3.859, 8.63, 10.326], [5.109, 9.675, 3.767]], "N": [[4.149, 8.219, 3.822], [6.306, 9.267, 2.905], [5.367, 10.21, 5.143], [6.889, 3.318, 6.536], [8.059, 9.442, 5.065], [1.438, 7.9, 7.922], [5.446, 0.087, 9.997], [9.527, 3.247, 6.157], [5.333, 5.513, 7.656], [0.383, 3.182, 3.412], [2.533, 1.797, 4.722], [3.917, 7.565, 9.287], [1.492, 3.594, 0.914], [4.102, 5.7, 5.004], [1.619, 4.327, 5.668], [4.303, 2.965, 1.55], [0.414, 0.911, 9.758], [2.89, 9.735, 10.188], [8.511, 7.177, 3.802], [6.148, 9.908, 7.446], [4.892, 5.626, 2.191], [8.002, 2.632, 3.787], [1.868, 7.226, 5.226], [9.211, 7.498, 9.019], [4.12, 4.375, 9.871], [7.818, 6.191, 6.745], [2.887, 1.917, 9.656], [8.391, 2.495, 8.952], [4.782, 8.487, 1.08], [0.143, 6.213, 2.024], [6.582, 7.814, 8.864], [1.305, 6.264, 9.88], [8.315, 0.899, 6.565], [6.375, 7.431, 4.861], [6.422, 1.303, 1.943], [1.335, 1.913, 7.147], [1.364, 0.982, 2.012], [0.436, 8.776, 0.652], [3.848, 0.691, 7.583], [5.306, 3.197, 3.926], [8.236, 10.006, 9.825], [2.518, 7.357, 2.142], [6.986, 3.814, 0.978], [9.157, 2.052, 1.224], [0.866, 3.678, 8.723], [7.538, 5.092, 8.885], [2.832, 5.662, 7.581], [10.197, 0.914, 4.479]], "O": [[4.591, 7.905, 6.721], [2.826, 4.242, 3.339], [0.149, 9.273, 6.238], [0.013, 5.562, 7.393], [1.606, 9.422, 3.765], [2.875, 9.477, 6.046], [3.811, 3.217, 7.089], [4.383, 0.344, 2.773], [9.463, 4.647, 0.176], [7.138, 4.978, 4.469], [8.337, 7.856, 1.219]], "Si": [[7.839, 6.74, 8.413], [3.103, 3.175, 0.384], [1.86, 3.372, 4.284], [0.472, 2.476, 1.822], [1.371, 10.273, 0.537], [7.663, 2.427, 2.034], [7.636, 6.363, 5.087], [5.64, 10.046, 1.486], [4.492, 9.803, 6.604], [9.423, 10.287, 5.6], [4.013, 4.489, 8.093], [9.103, 6.92, 2.307], [2.383, 8.022, 3.754], [4.794, 7.248, 5.14], [1.428, 0.694, 3.776], [5.17, 7.153, 8.187], [5.034, 1.952, 2.702], [6.653, 9.635, 9.032], [2.524, 6.863, 8.705], [1.126, 7.196, 1.14], [2.899, 1.848, 6.591], [4.272, 7.293, 2.167], [8.09, 3.959, 9.971], [0.574, 3.865, 6.996], [0.217, 6.807, 8.358], [2.538, 5.73, 5.847], [6.813, 3.423, 4.751], [9.172, 8.621, 10.342], [7.333, 8.478, 3.927], [5.273, 4.319, 0.945], [3.872, 0.571, 9.303], [6.863, 4.844, 7.331], [0.677, 4.576, 10.141], [9.574, 2.528, 4.522], [4.357, 4.678, 3.612], [1.353, 2.025, 8.818], [1.583, 8.551, 6.353], [9.073, 1.232, 9.975], [8.321, 2.468, 7.162], [6.936, 10.291, 6.03]]}}, "structure_relaxed_by_dft": {"cubic_cell_side_angstrom": 10.342, "positions_angstrom": {"B": [[3.849, 8.616, 10.323], [5.101, 9.674, 3.763]], "N": [[4.146, 8.22, 3.815], [6.297, 9.255, 2.895], [5.363, 10.209, 5.139], [6.889, 3.308, 6.537], [8.053, 9.445, 5.034], [1.445, 7.903, 7.918], [5.451, 0.109, 9.994], [9.519, 3.239, 6.156], [5.331, 5.512, 7.625], [0.386, 3.174, 3.412], [2.527, 1.795, 4.725], [3.915, 7.554, 9.287], [1.49, 3.585, 0.908], [4.09, 5.702, 4.993], [1.615, 4.324, 5.663], [4.306, 2.961, 1.541], [0.414, 0.902, 9.753], [2.888, 9.726, 10.186], [8.492, 7.158, 3.793], [6.142, 9.903, 7.437], [4.894, 5.623, 2.189], [7.997, 2.642, 3.789], [1.865, 7.227, 5.221], [9.21, 7.496, 9.007], [4.128, 4.366, 9.852], [7.831, 6.184, 6.74], [2.884, 1.914, 9.653], [8.387, 2.486, 8.951], [4.773, 8.495, 1.08], [0.156, 6.198, 2.023], [6.582, 7.811, 8.859], [1.304, 6.258, 9.869], [8.304, 0.889, 6.558], [6.367, 7.431, 4.876], [6.417, 1.306, 1.953], [1.335, 1.923, 7.147], [1.359, 0.978, 2.01], [0.43, 8.77, 0.661], [3.841, 0.688, 7.582], [5.299, 3.194, 3.926], [8.229, 9.998, 9.827], [2.522, 7.355, 2.134], [6.982, 3.806, 0.978], [9.151, 2.048, 1.228], [0.864, 3.678, 8.719], [7.535, 5.083, 8.874], [2.837, 5.657, 7.566], [10.193, 0.916, 4.48]], "O": [[4.581, 7.91, 6.72], [2.834, 4.227, 3.329], [0.132, 9.253, 6.233], [0.026, 5.559, 7.384], [1.604, 9.416, 3.765], [2.868, 9.478, 6.041], [3.814, 3.212, 7.075], [4.372, 0.353, 2.775], [9.453, 4.641, 0.181], [7.093, 4.978, 4.484], [8.334, 7.828, 1.209]], "Si": [[7.84, 6.734, 8.408], [3.103, 3.174, 0.38], [1.863, 3.373, 4.28], [0.472, 2.473, 1.818], [1.372, 10.263, 0.542], [7.659, 2.433, 2.038], [7.628, 6.36, 5.086], [5.631, 10.045, 1.485], [4.486, 9.802, 6.599], [9.411, 10.277, 5.588], [4.018, 4.49, 8.073], [9.11, 6.909, 2.309], [2.38, 8.017, 3.745], [4.785, 7.245, 5.135], [1.426, 0.696, 3.772], [5.167, 7.144, 8.185], [5.024, 1.956, 2.705], [6.645, 9.625, 9.027], [2.527, 6.855, 8.692], [1.129, 7.19, 1.136], [2.898, 1.843, 6.581], [4.281, 7.294, 2.165], [8.083, 3.95, 9.964], [0.575, 3.858, 6.994], [0.224, 6.806, 8.348], [2.529, 5.728, 5.838], [6.801, 3.414, 4.755], [9.168, 8.613, 10.333], [7.318, 8.466, 3.913], [5.273, 4.317, 0.942], [3.87, 0.571, 9.3], [6.862, 4.838, 7.317], [0.676, 4.576, 10.138], [9.566, 2.529, 4.524], [4.361, 4.68, 3.609], [1.35, 2.022, 8.818], [1.577, 8.547, 6.348], [9.067, 1.227, 9.976], [8.314, 2.458, 7.162], [6.929, 10.275, 6.019]]}}, "run_times": ["melt and quench on the learned potential PET-MAD-S 1.6, 6 runs (96 to 103 atoms): 3,073 to 3,373 s each on 4 vCPUs (Intel Xeon).", "r²SCAN+rVV10 relaxation in VASP, 6 runs (96 to 103 atoms): 195 to 300 s each on 16 vCPUs (AMD EPYC, Intel Xeon).", "r²SCAN response to a field in VASP, 4 runs (96 to 103 atoms): 607 to 1,032 s each on 16 vCPUs (AMD EPYC).", "r²SCAN+rVV10 force constants in VASP, 4 runs (96 to 103 atoms): 347 to 510 s each on 16 vCPUs (AMD EPYC, Intel Xeon).", "r²SCAN+rVV10 elastic constants in VASP, 6 runs (96 to 103 atoms): 459 to 872 s each on 16 vCPUs (AMD EPYC, Intel Xeon).", "HSE06 levels in VASP, 4 runs (96 to 103 atoms): 91 to 118 s each on 16 vCPUs (AMD EPYC, Intel Xeon).", "r²SCAN optical spectrum in VASP, 4 runs (96 to 103 atoms): 324 to 486 s each on 16 vCPUs (AMD EPYC, Intel Xeon)."]}